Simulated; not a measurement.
{"formula": "Sc16O15", "space_group": "R-3m", "property": "Bader charges", "method": {"name": "r²SCAN, with Bader's analysis of an all-electron density by linearised augmented plane waves (LAPW), on the structure that was relaxed by PAW", "program": "The DFT code, after a first analysis in the DFT code", "known_error": "LAPW is used since a first analysis by PAW showed a very flat density between the atoms. There a small change of the density can create, remove or multiply the electrons outside the atoms, and the DFT code warns that even a small error or strain can change an atom's charge by over 1 e. We give no figure for LAPW's own error, and these values are for one functional, one volume and one k-mesh, and for its default basis. A larger basis can still change or remove a faint maximum."}, "notes": ["Sites are numbered by element in the order of the structure's list, and are given only where an element's atoms differ by 0.05 e or more.", "A Bader charge is not an oxidation state: in a salt it's usually smaller, and in an alloy it also counts how the atoms share the space.", "Our own script averages the atoms' charges, and gives any maximum of the density on a bond between two like atoms of a non-metal or metalloid to those atoms.", "Electrons between the atoms, as in an electride, count as an atom's unless the density has a maximum there."], "structure": {"cell": {"a": 6.297, "c": 30.786}, "sites": [["Sc", "6c", 0, 0, 0.1256], ["Sc", "6c", 0, 0, 0.3765], ["Sc", "18h", 0.1659, 0.8341, 0.2091], ["Sc", "18h", 0.167, 0.833, 0.9581], ["O", "3a", 0, 0, 0], ["O", "6c", 0, 0, 0.2506], ["O", "9d", 0.5, 0, 0.5], ["O", "9e", 0.5, 0, 0], ["O", "18h", 0.1632, 0.8368, 0.0827]], "relaxed_in": "r²SCAN", "starting_structure": "a calculated one from the Materials Project"}, "values": {"mean_charges_e": {"Sc": 1.5, "O": -1.6}, "charges_of_unlike_sites_e": {"Sc1": 1.66, "Sc2": 1.59, "Sc3": 1.29, "Sc4": 1.63}, "mean_basin_volumes_Å3": {"Sc": 10.5, "O": 12.3}, "electrons_outside_the_atoms_per_formula_unit": 0.02}, "ground_state": {"method": "r²SCAN", "program": "dft", "energy_above_hull_meV_per_atom": 86, "magnetic_order": "none"}, "notes_on_the_results": {"notes": ["The density has maxima away from the nuclei, whose 0.02 electrons per formula unit belong to no atom.", "Those maxima are faint: on the way to a nearby nucleus the density falls by at most 0.0051%. The charges of a formula unit's atoms add up to the electrons outside the atoms, and so depend on them too.", "A run by PAW on the same build, with a cutoff of 700 eV, has 0.02 electrons per formula unit outside the atoms, and the same charges within 0.01 e."]}, "run_times": {"this_property": ["r²SCAN single point with Bader charges (31 atoms, 784 k-points): 49 s on 16 vCPUs (AMD EPYC).", "r²SCAN all-electron LAPW single point with Bader charges (31 atoms, 784 k-points): 2.1 min on 16 vCPUs (Intel Xeon).", "r²SCAN single point with Bader charges (31 atoms, 784 k-points, 700 eV cutoff): 1.9 min on 4 vCPUs (Intel Xeon).", "Together these used 54 vCPU-minutes."]}}